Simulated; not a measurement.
{"formula": "Rh2PdIn3", "space_group": "P-3m1", "property": "electric field gradients and quadrupole couplings", "method": {"name": "r²SCAN", "program": "dft", "known_error": "In our tests on 74 crystals, 83 quadrupole couplings of various elements lay typically 10% from the measured ones, and within 25% four times in five, though small ones can be far off."}, "notes": ["Spin–orbit coupling is left out, which can move the gradients at and beside In. In our tests it moved some heavy elements' by next to nothing, and Bi's in Bi₂Se₃ by over half."], "caution": "Some of these results are doubtful; see the notes after them.", "values": {"sites": null}, "structure": {"cell": {"a": 4.557, "c": 11.195}, "sites": [["Rh", "1a", 0, 0, 0], ["Rh", "1b", 0, 0, 0.5], ["Rh", "2d", "1/3", "2/3", 0.165], ["Pd", "2d", "1/3", "2/3", 0.6697], ["In", "2c", 0, 0, 0.2484], ["In", "2d", "1/3", "2/3", 0.417], ["In", "2d", "1/3", "2/3", 0.9186]], "relaxed_in": "r²SCAN", "starting_structure": "a calculated one from the Alexandria database"}, "ground_state": {"method": "r²SCAN", "program": "dft", "energy_above_hull_meV_per_atom": 24, "magnetic_order": "none"}, "notes_on_the_results": {"notes": ["The gradients are for atoms at rest. Vzz is the tensor's principal value of largest size, in 10²¹ V/m², and η its asymmetry. C_Q is the size of eQVzz/h, for ¹¹⁵In, which has spin 9/2 and Q = +772 mb (Stone, IAEA, INDC(NDS)-0833, 2021). A site's number counts its element's sites in the structure's order. None is given as a value, since a gradient at In didn't settle.", "At In1, Vzz = −1.40 along c (towards a neighbouring Rh) and η = 0, so ¹¹⁵In has C_Q = 26.1 MHz and its highest NQR line at 4.35 MHz.", "The gradient at In2 didn't settle, since its Vzz of about +0.25 changes by 0.07 on a coarser mesh of k-points.", "At In3, Vzz = +1.70 along c (along its bonds to Pd and Rh) and η = 0, so ¹¹⁵In has C_Q = 31.8 MHz and its highest NQR line at 5.30 MHz.", "By Löwdin's projections, In1's p orbital along the axis of Vzz holds 0.71 electrons, and the two across it 0.70 each on average; In3's p orbital along the axis of Vzz holds 0.69 electrons, and the two across it 0.70 each on average. These counts move charge from anions to cations, so they compare only between sites with like neighbours, and to about 0.03 electron. In our tests an imbalance of under 0.2 electron followed the gradient poorly.", "Vzz at other sites: Rh1 −0.54, Rh2 −0.24, Rh3 +0.15, Pd +0.17. Vzz at Rh2, Rh3 and Pd is unsure, since it changes much with the k-points.", "At another element's site that isn't called unsure, a coarser mesh of k-points may change the gradient by up to a quarter, or by 0.04 × 10²¹ V/m² where it is small.", "The remaining notes are on the crystal's structure and ground state.", "Another structure of this formula, one from Alexandria in space group P4/mmm, lies 14 meV per atom below the crystal."]}, "run_times": {"this_property": ["r²SCAN single point with electric field gradients (12 atoms, 1,125 k-points): 16 s on 16 vCPUs (Intel Xeon).", "r²SCAN single point with electric field gradients (12 atoms, 605 k-points): 44 s on 4 vCPUs (Intel Xeon).", "r²SCAN single point (12 atoms, 605 k-points): 52 s on 4 vCPUs (Intel Xeon).", "Together these used 11 vCPU-minutes."]}}